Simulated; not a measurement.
{"material": "amorphous SiO₂/largely crystalline HfO₂ with an oxide layer of Po, at 3.6×10¹⁴ cations/cm²", "family": "thinner and thicker dipole layers between amorphous silica and largely crystalline hafnia", "design": {"dopant": "Po", "codopant": null, "share": 50, "cations": 4}, "added_cations_1e14_per_cm2": {"Po": 3.63}, "method": "Learned potentials made this structure. NEP89 quenched the two films, and PET-MAD relaxed them, and then, with every mass set to 25 u, melted the middle of the stack at 5000 K, held it at 3200 K for 4.5 ps, cooled it to 1400 K in 9 ps and then to 100 K, and relaxed it. r²SCAN at 500 eV (PAW, Γ point, dipole correction) then relaxed it for up to 12 steps, towards 0.12 eV/Å. Atoms tagged 0 stayed where the potentials put them, and those tagged 2 moved as one body. The undoped stacks' and crystalline oxides' values were calculated beforehand in the DFT code, with the same PAW files. A threshold shift is the vacuum step of a blank, which is the same stack with a layer of HfO₂, less this stack's. The blank's layer has as many cations as this one. What HSE06 adds to the blank is taken from a blank with eight. No cell was tested for whether bonds still join the silica to the hafnia.", "check_against_measurements": "At this dose the method failed its check. With La, Al and Y, mean shifts from the blank were 0.165 V off, where predicting no shift gives 0.166, though the three came out in the measured order. From the stack with no layer, which wasn't the check's zero, they were 0.05 V off. The measured values were interpolated or scaled from other doses, and the other elements and quantities are unchecked at this one. No measured shift was compared for Po.", "limits": "There is no silicon channel, gate metal or fixed charge, and the layer was put at the interface by hand. The potentials have no explicit long-range electrostatics. PET-MAD's energies favour large dipoles more than r²SCAN's do, so it probably exaggerates differences between layers. The slab's free faces can set its gap. The melt's height is fixed by an assumed volume for each oxide, which the added thickness mostly repeats.", "note": "This is one small glass. Its step scatters from glass to glass by 0.6 to 1.2 V, depending on the layer, so only the mean of many is a prediction. A state's shares are as the DFT code divides it among the atoms, and another division would give other shares.", "zero_of_the_shifts": "The blank only adds HfO₂ to HfO₂, which should shift nothing, yet its vacuum step lies 0.21 ± 0.05 V from that of the stack with no layer, for an unknown cause. So the zero of these shifts is unsure by about that much, and those from the blank were mostly more negative than the measured ones.", "threshold_shift_of_all_cells_V": {"mean": -0.795, "standard_error": 0.072, "cells": 125, "mean_from_the_stack_with_no_layer": -0.567}, "r2SCAN": {"vacuum_step_hafnia_less_silica_eV": -1.72, "slab_gap_eV": 3.205, "highest_filled_state_shares": {"Si": 0.04, "O": 0.85, "Hf": 0.0, "Po": 0.11}, "lowest_empty_state_shares": {"Si": 0.02, "O": 0.49, "Hf": 0.06, "Po": 0.43}, "threshold_shift_V": 1.031, "largest_force_left_eV_per_angstrom": 0.577, "dopants": {"Po": {"effective_coordination_number": 3.76, "oxygen_bond_angstrom": 2.099, "share_of_its_oxygens_on_Si": 0.53, "share_of_its_oxygens_on_Hf": 0.53}}, "Si_O_Si_bridges": 40, "oxygens_on_one_Si": 16, "O_O_bonds": 0}, "structure_from_the_learned_potentials": {"cell_angstrom": [10.5, 10.5, 28.0], "elements": "Si O O O O O O O O O Si O Si O O Si Si Si O O O O Si O O O O O Si O O Si O O O Si Si O O O O O O O O Si O Si O O Si Si Si O Si Si Si Si O O Si O O Si O O O Si O O Si O O O Hf Hf Hf O O Hf Hf O O O O Hf O O O Hf O O Hf O O O Hf O O Hf Hf Hf O Hf O O O O Hf O Hf O O O Hf Hf O O O O Hf O Hf O Hf O O O O Hf O O O O O O O Hf O O O O Hf Hf O Po O Po O O O Po O O Po O", "tags": "101111111000101100001001001001001111110001001000101111111000110011000111211211111111222211121212121221211221222221112122212122121222112111211222111111111111", "positions_angstrom": [[6.71, 4.321, 11.612], [1.604, 3.578, 8.634], [9.086, 1.586, 9.647], [1.459, 1.069, 11.4], [7.773, 5.477, 11.984], [8.162, 9.711, 9.859], [8.878, 7.352, 16.836], [5.709, 4.739, 10.423], [5.718, 9.278, 10.57], [5.848, 6.997, 8.997], [1.526, 3.075, 7.101], [8.261, 9.441, 5.37], [8.991, 2.564, 10.916], [1.726, 1.472, 7.036], [9.914, 3.851, 10.833], [2.875, 5.917, 11.912], [8.939, 3.014, 6.016], [4.393, 4.19, 7.043], [9.164, 0.213, 7.493], [5.529, 4.785, 5.985], [4.017, 0.662, 10.681], [5.599, 0.946, 6.199], [9.341, 0.075, 5.875], [2.413, 9.686, 12.422], [7.541, 5.536, 7.554], [2.897, 3.779, 6.438], [1.115, 4.073, 17.268], [0.413, 10.182, 5.614], [8.28, 0.438, 8.814], [1.807, 4.965, 11.16], [4.138, 5.215, 8.276], [7.196, 8.347, 6.002], [2.272, 6.994, 12.986], [7.803, 8.012, 11.782], [0.668, 9.188, 10.332], [0.91, 10.009, 11.678], [1.695, 8.576, 9.213], [5.082, 5.718, 14.984], [1.435, 9.415, 7.854], [3.192, 10.084, 5.965], [8.231, 4.339, 5.313], [9.477, 1.964, 12.352], [5.116, 2.912, 7.739], [6.744, 0.899, 8.528], [8.426, 6.631, 9.666], [7.1, 5.345, 5.995], [7.702, 2.66, 7.04], [7.386, 6.855, 8.498], [3.168, 8.832, 9.851], [7.171, 6.848, 5.314], [2.973, 0.687, 11.898], [4.844, 5.85, 9.6], [5.355, 9.388, 17.913], [7.42, 2.97, 11.118], [4.416, 9.836, 9.786], [8.621, 6.699, 11.294], [7.231, 9.396, 11.159], [1.708, 10.411, 6.597], [7.702, 8.119, 7.532], [9.097, 1.572, 5.224], [4.734, 4.543, 13.956], [6.023, 4.028, 13.083], [4.488, 10.1, 8.194], [6.295, 1.896, 7.337], [1.507, 7.02, 8.962], [1.597, 2.47, 14.714], [5.653, 8.899, 6.02], [4.717, 10.113, 6.585], [10.487, 3.394, 6.527], [3.541, 1.444, 13.19], [3.164, 2.037, 14.654], [3.892, 6.467, 10.767], [4.711, 5.879, 22.775], [1.158, 5.875, 19.061], [4.944, 6.049, 17.062], [6.15, 9.382, 21.249], [10.314, 2.316, 17.54], [8.959, 0.859, 17.062], [3.277, 7.268, 16.441], [5.015, 2.252, 17.04], [2.305, 7.614, 18.527], [10.193, 9.881, 12.674], [4.244, 4.131, 17.289], [6.7, 2.623, 15.962], [2.27, 5.881, 22.724], [0.9, 2.381, 21.244], [9.962, 9.381, 22.775], [5.035, 0.632, 20.958], [10.173, 5.089, 15.045], [8.826, 0.419, 13.575], [8.916, 2.425, 19.016], [10.284, 7.631, 20.961], [7.726, 0.706, 18.591], [5.036, 7.63, 20.962], [5.906, 7.97, 17.279], [10.286, 4.132, 20.959], [9.97, 9.345, 16.712], [2.27, 2.381, 22.717], [8.967, 5.822, 18.859], [8.816, 4.13, 22.352], [6.153, 2.381, 21.254], [7.651, 4.197, 18.686], [9.962, 5.88, 22.775], [7.745, 7.507, 18.512], [3.593, 2.133, 18.567], [5.036, 4.13, 20.961], [2.311, 0.629, 20.762], [8.756, 9.323, 18.485], [0.901, 5.882, 21.249], [2.27, 9.385, 22.722], [3.564, 4.128, 22.35], [7.521, 2.384, 22.731], [7.564, 4.126, 20.768], [6.844, 5.145, 16.934], [2.619, 4.13, 18.615], [10.324, 5.839, 17.321], [7.563, 0.636, 20.768], [6.357, 2.465, 18.85], [7.562, 7.631, 20.767], [4.711, 9.38, 22.773], [3.564, 0.629, 22.347], [6.343, 9.381, 19.211], [6.15, 5.88, 21.251], [8.997, 3.966, 17.042], [3.565, 7.629, 22.351], [7.52, 9.384, 22.722], [9.318, 2.486, 14.75], [2.314, 4.132, 20.763], [1.316, 9.34, 19.192], [8.815, 7.63, 22.351], [9.964, 2.379, 22.772], [10.284, 0.63, 20.957], [1.109, 8.994, 15.117], [4.202, 3.282, 14.837], [4.711, 2.378, 22.776], [1.136, 2.301, 19.13], [3.757, 9.427, 18.23], [2.301, 0.554, 18.622], [7.521, 5.882, 22.724], [0.921, 0.551, 17.178], [6.356, 5.895, 19.127], [2.313, 7.63, 20.767], [0.9, 9.381, 21.247], [8.816, 0.63, 22.352], [8.937, 9.724, 15.117], [0.211, 3.636, 13.652], [10.184, 6.498, 11.433], [7.83, 4.168, 15.314], [3.606, 4.828, 12.866], [0.766, 7.632, 17.268], [7.337, 10.47, 12.372], [2.817, 8.283, 14.56], [3.618, 1.168, 15.936], [5.928, 0.292, 17.297], [0.486, 5.241, 9.635], [3.628, 6.045, 18.669]]}, "structure_after_r2SCAN": {"cell_angstrom": [10.5, 10.5, 28.0], "elements": "Si O O O O O O O O O Si O Si O O Si Si Si O O O O Si O O O O O Si O O Si O O O Si Si O O O O O O O O Si O Si O O Si Si Si O Si Si Si Si O O Si O O Si O O O Si O O Si O O O Hf Hf Hf O O Hf Hf O O O O Hf O O O Hf O O Hf O O O Hf O O Hf Hf Hf O Hf O O O O Hf O Hf O O O Hf Hf O O O O Hf O Hf O Hf O O O O Hf O O O O O O O Hf O O O O Hf Hf O Po O Po O O O Po O O Po O", "tags": "101111111000101100001001001001001111110001001000101111111000110011000111211211111111222211121212121221211221222221112122212122121222112111211222111111111111", "positions_angstrom": [[6.787, 4.257, 11.404], [1.604, 3.578, 8.634], [9.206, 1.456, 9.693], [1.444, 1.062, 11.554], [7.818, 5.395, 11.876], [8.086, 9.7, 9.856], [9.013, 6.692, 16.407], [5.741, 4.704, 10.296], [5.65, 9.206, 10.623], [5.848, 6.997, 8.997], [1.526, 3.075, 7.101], [8.261, 9.441, 5.37], [8.981, 2.475, 10.911], [1.726, 1.472, 7.036], [10.101, 3.62, 10.954], [2.978, 5.617, 11.89], [8.939, 3.014, 6.016], [4.393, 4.19, 7.043], [9.164, 0.213, 7.493], [5.529, 4.785, 5.985], [3.838, 0.535, 10.425], [5.599, 0.946, 6.199], [9.341, 0.075, 5.875], [2.394, 9.539, 12.295], [7.541, 5.536, 7.554], [2.897, 3.779, 6.438], [1.316, 3.486, 16.784], [0.413, 10.182, 5.614], [8.28, 0.438, 8.814], [1.836, 4.826, 11.11], [4.138, 5.215, 8.276], [7.196, 8.347, 6.002], [2.466, 6.63, 13.049], [7.795, 7.95, 11.744], [0.674, 9.202, 10.31], [0.864, 9.962, 11.7], [1.648, 8.506, 9.176], [5.126, 5.379, 14.717], [1.435, 9.415, 7.854], [3.192, 10.084, 5.965], [8.231, 4.339, 5.313], [9.038, 1.98, 12.497], [5.116, 2.912, 7.739], [6.744, 0.899, 8.528], [8.458, 6.61, 9.631], [7.1, 5.345, 5.995], [7.702, 2.66, 7.04], [7.386, 6.855, 8.498], [3.185, 8.595, 9.726], [7.171, 6.848, 5.314], [2.993, 0.513, 11.764], [4.86, 5.835, 9.568], [5.597, 8.806, 17.46], [7.465, 2.993, 10.704], [4.383, 9.671, 9.724], [8.652, 6.667, 11.262], [7.191, 9.349, 11.171], [1.708, 10.411, 6.597], [7.702, 8.119, 7.532], [9.097, 1.572, 5.224], [4.869, 4.168, 13.733], [6.169, 3.77, 12.845], [4.488, 10.1, 8.194], [6.295, 1.896, 7.337], [1.318, 6.965, 8.925], [2.029, 2.077, 14.518], [5.653, 8.899, 6.02], [4.717, 10.113, 6.585], [10.487, 3.394, 6.527], [3.915, 1.116, 12.911], [3.532, 1.588, 14.395], [3.94, 6.34, 10.809], [4.928, 5.257, 22.31], [1.336, 5.243, 18.6], [5.156, 5.454, 16.79], [6.367, 8.76, 20.783], [10.563, 1.671, 16.926], [9.172, 0.17, 16.529], [3.44, 6.796, 16.172], [5.362, 1.743, 16.621], [2.465, 6.997, 18.092], [10.139, 9.992, 12.675], [4.4, 3.543, 16.943], [7.156, 1.59, 15.191], [2.487, 5.259, 22.258], [1.117, 1.759, 20.778], [10.179, 8.758, 22.309], [5.252, 0.01, 20.492], [10.33, 4.515, 14.546], [8.685, 0.149, 13.816], [9.166, 1.771, 18.468], [10.501, 7.009, 20.495], [8.0, 0.065, 18.118], [5.254, 7.008, 20.496], [6.135, 7.374, 16.84], [10.503, 3.51, 20.494], [10.139, 8.653, 16.217], [2.487, 1.759, 22.251], [9.16, 5.213, 18.425], [9.033, 3.507, 21.886], [6.37, 1.758, 20.788], [7.927, 3.568, 18.235], [10.179, 5.258, 22.309], [7.972, 6.943, 18.102], [3.881, 1.482, 18.082], [5.253, 3.507, 20.495], [2.528, 0.006, 20.296], [9.023, 8.711, 18.077], [1.118, 5.259, 20.783], [2.487, 8.762, 22.256], [3.78, 3.506, 21.884], [7.738, 1.761, 22.265], [7.781, 3.504, 20.302], [6.858, 4.094, 16.416], [2.78, 3.472, 18.17], [10.51, 5.193, 16.866], [7.78, 0.014, 20.302], [6.615, 1.874, 18.333], [7.78, 7.008, 20.302], [4.928, 8.758, 22.307], [3.781, 0.007, 21.881], [6.589, 8.752, 18.757], [6.367, 5.257, 20.785], [9.217, 3.394, 16.598], [3.782, 7.007, 21.885], [7.737, 8.762, 22.256], [9.967, 1.794, 14.74], [2.53, 3.51, 20.297], [1.543, 8.733, 18.724], [9.032, 7.008, 21.885], [10.181, 1.757, 22.306], [10.501, 0.008, 20.491], [1.226, 8.529, 14.805], [4.612, 2.808, 14.609], [4.928, 1.756, 22.31], [1.406, 1.731, 18.635], [4.012, 8.869, 17.796], [2.542, -0.032, 18.166], [7.738, 5.26, 22.258], [1.166, -0.05, 16.728], [6.573, 5.299, 18.584], [2.53, 7.008, 20.301], [1.118, 8.759, 20.782], [9.033, 0.008, 21.886], [8.906, 8.935, 14.744], [0.545, 3.035, 13.353], [10.214, 6.448, 11.396], [8.074, 3.364, 14.842], [3.654, 4.369, 12.706], [0.922, 6.988, 16.818], [7.27, 10.363, 12.433], [3.032, 7.96, 14.455], [4.008, 0.576, 15.552], [6.201, -0.296, 16.877], [0.468, 5.155, 9.68], [3.807, 5.449, 18.312]]}, "run_times": ["melt and quench of 2 cells with the learned potential PET-MAD, 64 runs (156 atoms): 1,996 to 5,693 s each on 4 vCPUs (AMD EPYC, Intel Xeon).", "r²SCAN relaxation, 128 runs (156 atoms): 351 to 2,498 s each on 16 vCPUs (AMD EPYC, Intel Xeon).", "HSE06 single point, 4 runs (156 atoms): 860 to 1,402 s each on 16 vCPUs (AMD EPYC, Intel Xeon)."]}